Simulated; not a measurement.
{"formula": "ReCl6", "space_group": "R-3", "property": "plasma frequency and Fermi velocity", "method": {"name": "r²SCAN+rVV10", "program": "The DFT code and BoltzTraP2 26.3.1", "known_error": "In our tests on 28 metals, its plasma frequencies missed the measured ones by 13% in the median and were mostly too high, most of all in the magnets Fe and FeSn, at 1.7 and 2.6 times the measured."}, "notes": ["BoltzTraP2 interpolated the bands from 604 irreducible k-points. The sums over the Fermi surface are at 300 K, without spin–orbit coupling. The plasma frequency is Drude's, unscreened. All electrons are taken to have one mean free path λ, which isn't calculated. Correlations that make electrons heavier are left out.", "These are the figures of the magnetic order that is given, and can change much with that order.", "The remaining notes are on the crystal's structure and ground state.", "The crystal's molecules are separate and have unpaired electrons, so the run could miss a gap that needs those to stay on their own molecules, or the molecules to distort or pair up.", "Without a U, r²SCAN+rVV10 can turn an insulating oxide or halide with moments into a metal.", "The magnetic orders were compared without spin–orbit coupling, which is strong on Re, and can change which is lowest.", "r²SCAN+rVV10 can give a metal moments that are too large, or that the real one lacks, and can choose the wrong order."], "caution": "The crystal's structure or ground state is in some doubt; see the notes after the results.", "structure": {"cell": {"a": 5.942, "c": 16.279}, "sites": [["Re", "3a", 0, 0, 0], ["Cl", "18f", 0.0049, 0.3163, 0.0806]], "relaxed_in": "r²SCAN+rVV10", "starting_structure": "a calculated one from the Materials Project"}, "values": {"plasma_frequency_eV": 1.24, "rms_fermi_velocity_1e5_m_per_s": 1.69, "resistivity_times_mean_free_path_1e-16_ohm_m2": 57.2, "lowest_plasma_frequency_eV": 1.17, "highest_plasma_frequency_eV": 1.35, "resistivity_times_mean_free_path_along_best_axis_1e-16_ohm_m2": 46.4, "resistivity_times_mean_free_path_along_worst_axis_1e-16_ohm_m2": 64.7, "spin_polarisation_of_current_percent": 100}, "ground_state": {"method": "r²SCAN+rVV10", "program": "dft", "energy_above_hull_meV_per_atom": 0, "magnetic_order": "ferromagnetic"}, "notes_on_the_results": {"notes": ["The plasma frequency is 1.17 eV in the ab plane and 1.35 along c, with a root mean square of 1.24.", "The resistivity times λ is 64.7 × 10⁻¹⁶ Ω m² in the ab plane and 46.4 along c, with a harmonic mean of 57.2.", "The mean plasma frequency is 1.24 eV for the majority spin and 0.00 eV for the minority spin, which add in squares. In these sums the two spins have 0.49 and 0.00 states per eV and atom. With one relaxation time, the current's spin polarisation is 100%, in favour of the majority spin.", "The remaining notes are on the crystal's structure and ground state.", "The Re ions lie on a symmetry axis and, by a rough count from the net moment, may have their d level partly filled. Uniform strains that split it led to no clearly lower state, but no run started from a Jahn–Teller distortion that alternates from ion to ion. So r²SCAN+rVV10 could have missed a gap that needs such a distortion, or an order of the orbitals or charges."]}, "run_times": {"this_property": ["r²SCAN+rVV10 single point with band energies, 5 runs (7 atoms, 784 k-points, spin-polarised): from 14 s (bands at 78 k-points) to 23 s (bands at 320 k-points) on 16 vCPUs (AMD EPYC), summing to 98 s.", "BoltzTraP2, band interpolation and Boltzmann transport, 3 runs (7 atoms, 4 bands): from 3 s (78 irreducible k-points) to 4 s (604 irreducible k-points) on 4 vCPUs (AMD EPYC), summing to 10 s.", "Together these used 27 vCPU-minutes."]}}